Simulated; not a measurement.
{"material": "amorphous C₆₇H₃₃ at 2.518 g/cm³", "family": "covalent amorphous films", "design": {"base": "C", "second": "H", "second_percent": 33, "third": null, "third_percent": 0, "fourth": null, "fourth_percent": 0, "packing": 93}, "nominal_atomic_percent": {"C": 67.0, "H": 33.0}, "method": "One cell of this glass, which learned potentials quenched from the melt and DFT then relaxed. One cell's values scatter about the glass's. Springs hindered gas molecules from forming while it was hot, and where there is Si they also hinder any O from bonding to C or H. The density is an input. So fast a quench leaves far more dangling bonds than a real film has, and the composition may really crystallise or unmix. VASP then calculated the cells in r²SCAN+rVV10 at one k-point, without spin. A cell counts as relaxed if no force is over 0.15 eV/Å. A learned potential proposes how the ions follow a strain or a field, and directions in which it slides are pinned. That can leave one cell's modulus a fifth too high. The moduli are Voigt's averages, an upper bound. Neighbours are counted within 0.4 Å of the sum of their covalent radii but not across four-membered rings, and their means are over the atoms other than hydrogen. The mean bond length averages each kind of bond's median, and leaves out bonds to hydrogen. The formation energy is from the elements' crystals and molecules, whose runs had their own cutoff and k-meshes, with no correction. The electrons' responses are plain r²SCAN's. The spectrum is of independent electrons on a finer mesh, with the empty bands raised by HSE06's shift. The index is at 633 nm, from ε∞ in a finite field, with that spectrum's dispersion. A defect's absorption can pull a cell's index below √ε∞.", "check_against_measurements": {"summary": "Against measurements on deposited films, at their measured densities, this method's mean error, and its root-mean-square error in a change, were: Young's modulus 15% high and 31% (9 cases, and 4 with no value); index 31% high and 76% (10 cases, and 7 with no value); dielectric constant κ 4% low and 23% (13 cases, and 1 with no value). Over amorphous materials of all sorts, they were 1% high and 2% for 50 bond lengths, and 1% high and 13% for 53 coordination numbers. The index did no better than predicting no change. No formation energy or thermal conductivity was compared.", "properties": {"Young's modulus": {"bar": "missed, with an error in a change of 31%, against a bar of 22% and 143% for predicting no change", "least_change_taken_as_resolved": "37%"}, "dielectric constant κ": {"bar": "missed, with an error in a change of 23%, against a bar of 15% and 40% for predicting no change", "least_change_taken_as_resolved": "27%"}, "mean bond length": {"bar": "missed, with an error in a change of 2.7% among films, against a bar of 2% and 22% for predicting no change", "least_change_taken_as_resolved": "4%"}, "mean coordination number": {"bar": "missed, with an error in a change of 13% (15% among films), against a bar of 10% and 69% for predicting no change", "least_change_taken_as_resolved": "17%"}}, "failed": {"refractive index": "an error in a change of 76%, against a bar of 3.5% and 18% for predicting no change"}}, "atoms_in_the_cell": {"C": 88, "H": 44}, "density_g_per_cm3": 2.518, "youngs_modulus_gpa": 428.644, "mean_coordination": 3.682, "mean_bond_length_angstrom": 1.516, "formation_energy_ev_per_atom": 0.255, "pressure_gpa": 16.22, "bulk_modulus_gpa": 252.705, "shear_modulus_gpa": 176.064, "hse06_gap_between_levels_at_gamma_ev": 0.42, "failures": ["It gave no response to a field. Its gap in r²SCAN is under 0.25 eV, which is too narrow for a finite field."], "structure_from_the_learned_potential": {"cubic_cell_side_angstrom": 8.989, "positions_angstrom": {"C": [[4.607, 3.586, 1.98], [7.213, 3.137, 5.398], [2.266, 6.26, 8.987], [3.918, 2.282, 1.809], [0.449, 8.485, 4.964], [7.871, 4.233, 6.211], [0.438, 4.259, 6.154], [2.665, 2.986, 6.206], [1.916, 2.48, 8.863], [3.061, 1.062, 4.349], [5.687, 3.013, 5.541], [2.134, 3.869, 2.962], [4.74, 3.809, 3.477], [1.339, 6.251, 2.85], [1.143, 2.897, 6.45], [2.685, 7.78, 5.578], [5.753, 2.456, 0.173], [7.418, 5.515, 1.791], [4.265, 1.915, 0.328], [8.44, 1.505, 0.539], [3.99, 7.249, 5.118], [7.337, 8.612, 8.799], [7.864, 7.86, 2.594], [7.188, 0.748, 4.737], [7.369, 0.034, 7.457], [7.283, 7.303, 0.14], [2.539, 7.237, 2.792], [0.892, 3.685, 3.783], [0.683, 6.067, 4.281], [4.15, 5.756, 5.196], [4.377, 0.384, 0.274], [3.961, 4.58, 0.972], [2.902, 7.963, 1.502], [7.22, 0.169, 2.273], [7.201, 5.275, 3.251], [3.688, 2.738, 7.097], [1.029, 4.715, 4.867], [5.52, 0.425, 4.885], [0.824, 2.189, 4.059], [4.678, 6.628, 8.904], [4.547, 1.132, 2.51], [1.946, 5.068, 2.189], [7.541, 1.493, 7.241], [7.914, 8.439, 5.049], [1.553, 2.362, 1.201], [0.7, 5.016, 7.438], [3.371, 7.274, 0.138], [8.665, 1.761, 8.195], [8.088, 6.058, 4.301], [7.476, 6.706, 6.762], [7.239, 6.955, 1.562], [2.494, 2.491, 2.304], [7.835, 1.799, 5.749], [0.467, 1.848, 5.517], [5.004, 5.647, 0.946], [0.765, 2.688, 7.917], [5.128, 7.949, 4.718], [0.006, 3.985, 8.293], [1.165, 7.197, 5.242], [3.545, 8.552, 8.299], [8.942, 1.57, 2.985], [4.547, 1.292, 4.024], [6.355, 4.882, 0.849], [4.843, 5.135, 4.032], [6.077, 7.164, 4.09], [6.374, 2.695, 7.783], [7.502, 7.436, 4.021], [0.134, 2.246, 1.612], [2.615, 5.228, 1.062], [7.485, 5.636, 5.718], [7.442, 3.95, 7.699], [7.509, 1.231, 3.301], [6.916, 5.052, 8.467], [1.081, 0.519, 5.835], [5.205, 2.853, 6.785], [3.261, 2.423, 8.405], [1.563, 8.415, 0.951], [7.538, 8.042, 6.452], [7.216, 6.332, 8.11], [5.981, 3.484, 1.262], [4.932, 2.755, 4.307], [2.185, 1.72, 3.588], [2.58, 0.332, 5.554], [2.127, 5.425, 7.725], [4.124, 8.871, 1.698], [1.085, 7.202, 0.158], [7.581, 0.51, 0.883], [5.904, 5.865, 3.673]], "H": [[4.65, 6.153, 7.917], [5.561, 1.266, 2.198], [4.918, 6.133, 1.906], [3.404, 6.709, 3.171], [4.855, 8.107, 1.965], [2.071, 4.757, 5.09], [6.743, 3.106, 1.925], [4.06, 4.083, 0.005], [8.408, 5.173, 1.503], [0.901, 0.267, 6.886], [3.219, 5.297, 5.438], [2.966, 3.229, 5.213], [0.912, 8.693, 1.746], [0.573, 6.613, 2.206], [6.301, 1.594, 0.549], [6.187, 7.119, 1.813], [6.872, 2.09, 3.127], [0.056, 4.173, 0.359], [2.638, 0.06, 7.997], [2.791, 4.587, 7.773], [0.211, 6.716, 0.547], [2.449, 6.0, 6.878], [2.926, 4.033, 3.68], [0.029, 3.966, 3.198], [7.167, 4.219, 3.407], [6.185, 8.879, 2.308], [5.295, 0.68, 5.918], [7.456, 3.272, 4.369], [1.602, 0.294, 0.321], [3.184, 0.681, 6.374], [4.763, 5.537, 6.089], [8.92, 7.929, 2.512], [5.399, 0.192, 8.977], [0.13, 5.928, 7.439], [0.842, 6.879, 6.221], [4.151, 8.352, 7.421], [5.42, 7.392, 8.811], [2.669, 7.579, 6.642], [0.728, 8.736, 3.955], [0.794, 7.543, 8.151], [8.665, 3.236, 1.683], [0.418, 0.619, 2.807], [2.367, 8.071, 3.455], [6.425, 5.505, 5.543]]}}, "structure_relaxed_by_dft": {"cubic_cell_side_angstrom": 8.989, "positions_angstrom": {"C": [[4.604, 3.581, 1.962], [7.204, 3.148, 5.39], [2.263, 6.256, 8.984], [3.919, 2.276, 1.807], [0.456, 8.487, 4.982], [7.87, 4.241, 6.209], [0.433, 4.257, 6.16], [2.666, 3.0, 6.201], [1.919, 2.462, 8.858], [3.07, 1.076, 4.365], [5.678, 3.042, 5.527], [2.149, 3.858, 2.971], [4.746, 3.812, 3.467], [1.363, 6.253, 2.869], [1.136, 2.896, 6.443], [2.681, 7.795, 5.597], [5.742, 2.447, 0.16], [7.424, 5.505, 1.783], [4.264, 1.907, 0.327], [8.422, 1.505, 0.556], [3.992, 7.275, 5.138], [7.321, 8.616, 8.805], [7.876, 7.855, 2.608], [7.197, 0.754, 4.748], [7.367, 0.056, 7.467], [7.276, 7.312, 0.135], [2.561, 7.241, 2.81], [0.894, 3.685, 3.788], [0.691, 6.068, 4.291], [4.127, 5.766, 5.18], [4.384, 0.379, 0.265], [3.953, 4.571, 0.953], [2.918, 7.954, 1.502], [7.226, 0.158, 2.296], [7.193, 5.277, 3.242], [3.693, 2.742, 7.087], [1.027, 4.716, 4.876], [5.533, 0.434, 4.895], [0.824, 2.187, 4.059], [4.68, 6.617, 8.884], [4.555, 1.12, 2.51], [1.967, 5.065, 2.203], [7.506, 1.534, 7.245], [7.923, 8.444, 5.06], [1.555, 2.344, 1.202], [0.694, 5.001, 7.451], [3.374, 7.271, 0.129], [8.644, 1.734, 8.184], [8.094, 6.06, 4.307], [7.479, 6.72, 6.757], [7.247, 6.948, 1.569], [2.499, 2.48, 2.31], [7.828, 1.811, 5.753], [0.46, 1.853, 5.52], [5.003, 5.64, 0.935], [0.767, 2.666, 7.914], [5.138, 7.962, 4.753], [8.985, 3.952, 8.298], [1.168, 7.197, 5.262], [3.55, 8.548, 8.287], [8.936, 1.578, 2.982], [4.557, 1.288, 4.023], [6.35, 4.878, 0.839], [4.837, 5.139, 4.028], [6.084, 7.175, 4.112], [6.37, 2.694, 7.76], [7.516, 7.438, 4.032], [0.127, 2.262, 1.616], [2.606, 5.22, 1.054], [7.48, 5.636, 5.718], [7.441, 3.95, 7.692], [7.504, 1.23, 3.309], [6.909, 5.056, 8.458], [1.083, 0.528, 5.851], [5.198, 2.881, 6.779], [3.26, 2.401, 8.397], [1.579, 8.415, 0.961], [7.55, 8.053, 6.459], [7.213, 6.338, 8.104], [5.976, 3.48, 1.249], [4.935, 2.761, 4.298], [2.187, 1.715, 3.595], [2.579, 0.35, 5.575], [2.121, 5.422, 7.722], [4.145, 8.858, 1.694], [1.081, 7.206, 0.162], [7.612, 0.49, 0.912], [5.899, 5.887, 3.666]], "H": [[4.644, 6.135, 7.896], [5.568, 1.262, 2.196], [4.91, 6.123, 1.903], [3.431, 6.715, 3.184], [4.88, 8.096, 1.949], [2.064, 4.75, 5.115], [6.745, 3.095, 1.905], [4.059, 4.084, 8.964], [8.413, 5.15, 1.496], [0.905, 0.275, 6.905], [3.172, 5.335, 5.375], [2.963, 3.274, 5.213], [0.928, 8.707, 1.755], [0.607, 6.608, 2.206], [6.284, 1.607, 0.531], [6.2, 7.093, 1.824], [6.852, 2.078, 3.132], [0.037, 4.144, 0.362], [2.643, 0.059, 7.974], [2.803, 4.594, 7.752], [0.212, 6.718, 0.565], [2.431, 6.003, 6.87], [2.937, 3.997, 3.703], [0.03, 3.975, 3.202], [7.13, 4.219, 3.394], [6.194, 8.856, 2.341], [5.307, 0.711, 5.926], [7.456, 3.276, 4.36], [1.63, 0.292, 0.329], [3.185, 0.684, 6.403], [4.689, 5.513, 6.102], [8.933, 7.928, 2.522], [5.405, 0.177, 8.968], [0.12, 5.907, 7.487], [0.828, 6.876, 6.238], [4.161, 8.347, 7.404], [5.422, 7.382, 8.773], [2.658, 7.613, 6.67], [0.738, 8.738, 3.973], [0.791, 7.546, 8.152], [8.682, 3.262, 1.683], [0.408, 0.626, 2.797], [2.389, 8.089, 3.456], [6.422, 5.494, 5.542]]}}, "run_times": ["melt and quenches on learned NEPs in LAMMPS, and an anneal on PET-MAD-S 1.6, 6 runs (128 to 132 atoms): 4,804 to 6,968 s each on 4 vCPUs (AMD EPYC, Intel Xeon).", "r²SCAN+rVV10 relaxation in VASP, 6 runs (128 to 132 atoms): 251 to 994 s each on 16 vCPUs (AMD EPYC, Intel Xeon).", "r²SCAN response to a field in VASP, with no result, 2 runs: 54 to 97 s each on 16 vCPUs (Intel Xeon).", "r²SCAN+rVV10 elastic constants in VASP, 6 runs (128 to 132 atoms): 645 to 1,467 s each on 16 vCPUs (AMD EPYC, Intel Xeon).", "HSE06 levels in VASP, 4 runs (128 to 132 atoms): 71 to 239 s each on 16 vCPUs (AMD EPYC, Intel Xeon).", "r²SCAN optical spectrum in VASP, 4 runs (128 to 132 atoms): 255 to 377 s each on 16 vCPUs (AMD EPYC, Intel Xeon).", "r²SCAN response to a field in VASP, 2 runs (128 atoms): 444 to 1,295 s each on 16 vCPUs (AMD EPYC, Intel Xeon).", "r²SCAN+rVV10 force constants in VASP, 2 runs (128 atoms): 483 to 903 s each on 16 vCPUs (AMD EPYC)."]}